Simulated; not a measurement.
{"material": "amorphous Si₆₈H₂₃N₉ at 2.137 g/cm³", "family": "covalent amorphous films", "design": {"base": "Si", "second": "H", "second_percent": 23, "third": "N", "third_percent": 9, "fourth": null, "fourth_percent": 0, "packing": 93}, "nominal_atomic_percent": {"H": 23.0, "N": 9.0, "Si": 68.0}, "method": "One cell of this glass, which learned potentials quenched from the melt and DFT then relaxed. One cell's values scatter about the glass's. Springs hindered gas molecules from forming while it was hot, and where there is Si they also hinder any O from bonding to C or H. The density is an input. So fast a quench leaves far more dangling bonds than a real film has, and the composition may really crystallise or unmix. VASP then calculated the cells in r²SCAN+rVV10 at one k-point, without spin. A cell counts as relaxed if no force is over 0.15 eV/Å. A learned potential proposes how the ions follow a strain or a field, and directions in which it slides are pinned. That can leave one cell's modulus a fifth too high. The moduli are Voigt's averages, an upper bound. Neighbours are counted within 0.4 Å of the sum of their covalent radii but not across four-membered rings, and their means are over the atoms other than hydrogen. The mean bond length averages each kind of bond's median, and leaves out bonds to hydrogen. The formation energy is from the elements' crystals and molecules, whose runs had their own cutoff and k-meshes, with no correction. The electrons' responses are plain r²SCAN's. The spectrum is of independent electrons on a finer mesh, with the empty bands raised by HSE06's shift. The index is at 633 nm, from ε∞ in a finite field, with that spectrum's dispersion. A defect's absorption can pull a cell's index below √ε∞.", "check_against_measurements": {"summary": "Against measurements on deposited films, at their measured densities, this method's mean error, and its root-mean-square error in a change, were: Young's modulus 15% high and 31% (9 cases, and 4 with no value); index 31% high and 76% (10 cases, and 7 with no value); dielectric constant κ 4% low and 23% (13 cases, and 1 with no value). Over amorphous materials of all sorts, they were 1% high and 2% for 50 bond lengths, and 1% high and 13% for 53 coordination numbers. The index did no better than predicting no change. No formation energy or thermal conductivity was compared.", "properties": {"Young's modulus": {"bar": "missed, with an error in a change of 31%, against a bar of 22% and 143% for predicting no change", "least_change_taken_as_resolved": "37%"}, "dielectric constant κ": {"bar": "missed, with an error in a change of 23%, against a bar of 15% and 40% for predicting no change", "least_change_taken_as_resolved": "27%"}, "mean bond length": {"bar": "missed, with an error in a change of 2.7% among films, against a bar of 2% and 22% for predicting no change", "least_change_taken_as_resolved": "4%"}, "mean coordination number": {"bar": "missed, with an error in a change of 13% (15% among films), against a bar of 10% and 69% for predicting no change", "least_change_taken_as_resolved": "17%"}}, "failed": {"refractive index": "an error in a change of 76%, against a bar of 3.5% and 18% for predicting no change"}}, "atoms_in_the_cell": {"H": 27, "N": 11, "Si": 81}, "density_g_per_cm3": 2.137, "youngs_modulus_gpa": 88.251, "mean_coordination": 3.88, "mean_bond_length_angstrom": 2.248, "formation_energy_ev_per_atom": 0.039, "pressure_gpa": 0.165, "static_dielectric_constant": 11.763, "refractive_index": 3.763, "bulk_modulus_gpa": 56.411, "shear_modulus_gpa": 35.606, "electronic_dielectric_constant": 10.238, "hse06_gap_between_levels_at_gamma_ev": 1.331, "failures": [], "structure_from_the_learned_potential": {"cubic_cell_side_angstrom": 12.404, "positions_angstrom": {"H": [[6.046, 11.014, 8.175], [7.123, 6.028, 1.854], [10.296, 9.555, 1.425], [8.886, 9.717, 2.235], [5.899, 11.31, 6.031], [8.846, 6.031, 3.427], [7.295, 7.978, 1.113], [5.82, 8.395, 2.766], [11.373, 5.804, 3.798], [9.263, 10.891, 4.786], [3.035, 12.176, 10.764], [9.526, 6.853, 1.216], [6.189, 3.12, 8.995], [5.719, 9.598, 4.42], [12.243, 7.58, 2.052], [8.386, 4.447, 5.236], [10.654, 9.57, 9.155], [4.592, 4.764, 7.086], [0.992, 11.728, 2.502], [7.906, 7.527, 5.626], [0.071, 9.812, 2.811], [11.982, 7.243, 8.024], [1.434, 8.998, 6.11], [9.656, 8.524, 4.316], [5.744, 9.066, 6.725], [12.365, 7.737, 4.733], [4.687, 6.119, 8.76]], "N": [[9.282, 9.505, 1.321], [8.801, 8.047, 11.359], [5.519, 11.448, 11.047], [9.48, 9.277, 6.828], [9.53, 7.296, 8.802], [8.326, 11.774, 7.085], [11.189, 11.512, 6.361], [10.865, 4.909, 8.101], [7.397, 0.274, 9.542], [8.104, 9.841, 9.237], [10.382, 6.717, 6.067]], "Si": [[9.461, 6.699, 10.458], [1.637, 5.264, 8.323], [7.639, 9.303, 10.833], [10.696, 6.551, 7.744], [5.101, 11.411, 0.325], [5.822, 5.833, 11.539], [10.952, 11.464, 11.749], [3.738, 2.212, 7.007], [3.951, 2.299, 2.644], [0.839, 8.675, 2.226], [10.944, 2.626, 12.236], [11.905, 0.299, 5.205], [4.639, 5.858, 1.21], [1.62, 1.789, 10.101], [8.825, 2.598, 7.891], [5.512, 11.053, 4.625], [1.924, 7.406, 9.362], [3.282, 10.504, 8.243], [9.443, 9.007, 8.531], [1.129, 9.817, 9.011], [7.027, 12.317, 3.425], [1.769, 8.992, 0.123], [1.115, 0.65, 8.109], [10.858, 1.123, 3.168], [2.999, 0.001, 6.953], [1.5, 0.472, 12.13], [5.156, 2.246, 11.833], [11.672, 0.689, 0.879], [1.359, 5.271, 5.9], [9.566, 10.899, 6.229], [5.485, 8.157, 10.936], [2.756, 9.098, 5.418], [5.927, 1.916, 3.758], [11.82, 2.375, 10.115], [3.06, 3.427, 9.036], [0.066, 2.063, 6.622], [10.704, 3.525, 7.043], [4.153, 9.243, 0.221], [7.152, 2.129, 0.636], [7.48, 5.467, 3.19], [5.753, 5.945, 4.635], [7.876, 4.942, 10.634], [1.894, 3.031, 5.624], [8.688, 7.915, 0.652], [7.196, 4.131, 8.5], [4.169, 11.649, 9.949], [7.452, 11.285, 8.502], [10.13, 3.383, 2.753], [5.97, 4.575, 6.519], [9.616, 3.629, 4.986], [7.686, 3.166, 2.671], [9.305, 7.998, 5.656], [2.66, 7.899, 3.448], [1.328, 6.892, 11.557], [4.172, 4.205, 10.978], [7.98, 1.008, 6.481], [5.9, 2.244, 6.055], [4.345, 8.774, 7.108], [4.552, 7.993, 2.106], [1.788, 2.311, 3.404], [7.194, 12.193, 1.135], [11.936, 11.42, 7.988], [2.627, 5.138, 0.173], [11.487, 4.503, 1.059], [2.328, 5.617, 3.745], [1.377, 0.002, 3.771], [11.812, 6.396, 5.083], [3.691, 0.917, 0.693], [1.247, 4.295, 2.001], [5.872, 0.641, 10.263], [8.71, 2.847, 11.509], [8.726, 10.804, 12.391], [8.78, 1.302, 9.75], [4.407, 4.63, 3.187], [4.241, 7.509, 9.028], [0.768, 10.663, 11.27], [12.007, 4.573, 9.387], [8.759, 1.338, 4.268], [10.804, 0.225, 9.732], [11.568, 5.908, 11.404], [3.157, 11.374, 4.86]]}}, "structure_relaxed_by_dft": {"cubic_cell_side_angstrom": 12.404, "positions_angstrom": {"H": [[6.012, 11.01, 8.192], [7.062, 6.222, 1.853], [10.331, 9.697, 1.489], [8.876, 9.809, 2.245], [5.92, 11.401, 6.005], [8.824, 6.067, 3.413], [7.363, 8.115, 1.171], [5.82, 8.41, 2.759], [11.308, 5.73, 3.82], [9.18, 10.837, 4.806], [2.948, 11.817, 10.88], [9.581, 6.918, 1.285], [6.203, 3.143, 8.976], [5.834, 9.621, 4.419], [12.198, 7.594, 2.042], [8.328, 4.419, 5.234], [10.625, 9.584, 9.202], [4.595, 4.703, 7.075], [0.996, 11.736, 2.459], [7.846, 7.446, 5.805], [0.054, 9.821, 2.811], [11.983, 7.231, 8.07], [1.446, 9.048, 6.102], [9.497, 8.477, 4.35], [5.752, 9.14, 6.7], [12.358, 7.673, 4.72], [4.765, 6.113, 8.768]], "N": [[9.321, 9.61, 1.343], [8.84, 8.053, 11.403], [5.494, 11.445, 11.038], [9.458, 9.257, 6.861], [9.53, 7.281, 8.827], [8.33, 11.738, 7.144], [11.171, 11.484, 6.344], [10.895, 4.884, 8.075], [7.367, 0.281, 9.542], [8.071, 9.814, 9.273], [10.374, 6.725, 6.095]], "Si": [[9.465, 6.694, 10.49], [1.676, 5.254, 8.295], [7.641, 9.294, 10.889], [10.701, 6.538, 7.765], [5.097, 11.424, 0.334], [5.809, 5.813, 11.565], [10.961, 11.475, 11.707], [3.788, 2.188, 6.97], [3.953, 2.304, 2.661], [0.814, 8.674, 2.225], [10.964, 2.627, 12.213], [11.915, 0.275, 5.202], [4.624, 5.868, 1.229], [1.688, 1.704, 10.047], [8.836, 2.599, 7.899], [5.587, 11.077, 4.592], [1.973, 7.39, 9.34], [3.294, 10.516, 8.207], [9.427, 8.998, 8.567], [1.153, 9.79, 8.974], [7.07, 12.395, 3.386], [1.76, 8.983, 0.124], [1.141, 0.596, 8.051], [10.909, 1.165, 3.161], [3.026, 12.4, 6.877], [1.508, 0.458, 12.107], [5.145, 2.259, 11.795], [11.673, 0.682, 0.864], [1.329, 5.242, 5.894], [9.542, 10.872, 6.242], [5.48, 8.161, 10.976], [2.774, 9.105, 5.409], [5.966, 1.986, 3.732], [11.884, 2.337, 10.108], [3.082, 3.407, 9.002], [0.063, 2.047, 6.62], [10.687, 3.515, 6.998], [4.135, 9.26, 0.238], [7.133, 2.201, 0.595], [7.441, 5.553, 3.129], [5.737, 5.975, 4.644], [7.875, 4.946, 10.624], [1.902, 3.007, 5.629], [8.756, 7.988, 0.706], [7.21, 4.159, 8.469], [4.111, 11.643, 9.96], [7.424, 11.259, 8.537], [10.068, 3.381, 2.731], [5.983, 4.573, 6.491], [9.524, 3.56, 4.96], [7.63, 3.28, 2.588], [9.233, 7.96, 5.719], [2.647, 7.9, 3.444], [1.351, 6.883, 11.539], [4.15, 4.206, 10.959], [8.019, 0.967, 6.525], [5.962, 2.235, 6.038], [4.373, 8.778, 7.099], [4.545, 8.013, 2.115], [1.779, 2.304, 3.406], [7.182, 12.26, 1.102], [11.938, 11.375, 7.969], [2.626, 5.133, 0.185], [11.462, 4.51, 1.053], [2.299, 5.623, 3.743], [1.376, 12.384, 3.749], [11.767, 6.353, 5.087], [3.693, 0.936, 0.7], [1.228, 4.284, 2.005], [5.841, 0.625, 10.278], [8.721, 2.851, 11.479], [8.732, 10.853, 12.4], [8.779, 1.29, 9.74], [4.372, 4.651, 3.205], [4.3, 7.507, 9.023], [0.76, 10.634, 11.245], [12.044, 4.536, 9.362], [8.848, 1.207, 4.363], [10.81, 0.229, 9.682], [11.588, 5.878, 11.375], [3.214, 11.369, 4.778]]}}, "run_times": ["melt and quenches on learned NEPs in LAMMPS, and an anneal on PET-MAD-S 1.6, 6 runs (118 to 119 atoms): 5,332 to 7,005 s each on 4 vCPUs (AMD EPYC).", "r²SCAN+rVV10 relaxation in VASP, 6 runs (118 to 119 atoms): 425 to 1,588 s each on 16 vCPUs (AMD EPYC).", "r²SCAN response to a field in VASP, 4 runs (118 to 119 atoms): 1,915 to 3,576 s each on 16 vCPUs (AMD EPYC).", "r²SCAN+rVV10 force constants in VASP, 4 runs (118 to 119 atoms): 1,001 to 1,792 s each on 16 vCPUs (AMD EPYC, Intel Xeon).", "r²SCAN+rVV10 elastic constants in VASP, 6 runs (118 to 119 atoms): 922 to 2,172 s each on 16 vCPUs (AMD EPYC, Intel Xeon).", "HSE06 levels in VASP, 4 runs (118 to 119 atoms): 107 to 342 s each on 16 vCPUs (AMD EPYC).", "r²SCAN optical spectrum in VASP, 4 runs (118 to 119 atoms): 1,081 to 1,395 s each on 16 vCPUs (AMD EPYC)."]}